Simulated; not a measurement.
{"formula": "NaCuPd2F8", "space_group": "C2/m", "property": "magnetic ground state among collinear orders", "method": {"name": "r²SCAN+U (U = 3 eV on Cu)", "program": "dft", "known_error": "It can choose the wrong order, or give one to a crystal that really has none, and on three antiferromagnets of divalent Cu in our tests, r²SCAN with a U made the strongest coupling 1.3 to 1.9 times the measured one. Its competing phases and elements may have used any of our builds. Put on one zero, their energies agreed within 0.13 meV per atom in nine of ten, but about one magnetic run in fifty ended in another state."}, "notes": ["The moments are spins alone, and a site's is that within a sphere whose radius is about 0.4 of its atom's shortest bond.", "A label such as F2 counts that element's sites, in the structure's order.", "Where Cu is beyond divalent, the gap and the moments can be false: r²SCAN with a U gave both to LaCuO₃, whose films are paramagnetic metals (Wang et al., arXiv:2504.07369, 2025)."], "caution": "Some of these results are doubtful; see the notes after them.", "values": {"magnetic_order": "antiferromagnetic", "kind_of_order_is_decided_in_this_method": true, "net_moment_μB_per_formula_unit": 0.0, "site_moments_μB": {"Cu": [0.79, -0.79], "Pd": [0.31, -0.31], "F2": [0.06, -0.06]}, "list_of_orders": [{"order": "the ground state's order (spins opposed in all of the Pd–Pd pairs at 3.44 Å, none of the Cu–Pd pairs at 3.59 Å and half at 3.69 Å)", "energy_meV_per_magnetic_atom": -17.2}, {"order": "Cu opposed to Pd (spins opposed in none of the Pd–Pd pairs at 3.44 Å, all of the Cu–Pd pairs at 3.59 Å and all at 3.69 Å)", "energy_meV_per_magnetic_atom": -8.3}, {"order": "spins opposed in none of the Pd–Pd pairs at 3.44 Å, none of the Cu–Pd pairs at 3.59 Å and all at 3.69 Å", "energy_meV_per_magnetic_atom": -6.2}, {"order": "parallel spins", "energy_meV_per_magnetic_atom": 0}]}, "structure": {"cell": {"a": 6.785, "b": 6.54, "c": 7.034, "beta": 94.92}, "sites": [["Na", "2a", 0, 0, 0], ["Cu", "2c", 0, 0, 0.5], ["Pd", "4i", 0.4869, 0, 0.7431], ["F", "4i", 0.2823, 0, 0.5184], ["F", "4i", 0.3231, 0, 0.0335], ["F", "8j", 0.0057, 0.1999, 0.2669]], "relaxed_in": "r²SCAN+U (U = 3 eV on Cu)", "starting_structure": "a calculated one from the Alexandria database"}, "ground_state": {"method": "r²SCAN+U", "program": "dft", "energy_above_hull_meV_per_atom": 58}, "notes_on_the_results": {"notes": ["By their coarse meshes of k-points, the list's energies can be several meV off.", "Spins are opposed in half of the Cu–Cu pairs at 4.71 Å and in all at 6.54 Å. The spins form alternating (1 1 −1) layers, 4.0 Å apart.", "This is the lowest state found from 15 collinear starts. The list's distances and energies, per Cu, are from rougher runs with fewer k-points, on the structure relaxed from parallel spins. With the full k-points, and relaxed only where that promised a gain, this state lies 17.2 meV per Cu below parallel spins. Relaxing this order promised next to no gain, so its structure is the one to which the parallel start relaxed. The list leaves out further states, from −3.6 up.", "The electrons with a U may settle in several states, and this is the lowest that a search found in this cell.", "The crystal has moments on Pd, which has no U, and in our tests on such compounds the gap in r²SCAN+U was typically a third of HSE06's."]}}